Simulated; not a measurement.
{"step": "SiHF* → SiH* + F*", "face": "Rh(211)", "about": "Part of a network of reactions for the thermal atomic layer deposition of Rh on itself. The slab was cut from the crystal at rev-vdW-DF2's lattice (a = 3.811 Å), and is 8.4 Å thick, with its lowest 50% of atoms held. It has (111) terraces three atoms wide, between (100) steps. In rev-vdW-DF2's tests of this slab with Cl, CO and an adatom, a finer k-mesh than the energies' moved an energy of adsorption by up to 0.02 eV (1.3%), a wider cell (where the site was the same) by 0.006 eV (0.4%), and more held layers by 0.03 eV (1.7%), where the percentages are of those energies' mean size. The clean slab has no moment in rev-vdW-DF2, but r²SCAN+rVV10 has a magnetic state that is 2 meV an atom lower, which isn't used.", "method": "Plane-wave PAW DFT in our DFT code. rev-vdW-DF2 made the structures and vibrations, from starts that learned potentials proposed, and r²SCAN+rVV10, optB88-vdW and RPBE are single points on those structures. optB88-vdW is close kin to rev-vdW-DF2, so their agreement shows little, and RPBE has no dispersion, so it binds large fragments too weakly. A star marks what is adsorbed. Each fragment is alone in its cell on a clean face, where a film that grows is crowded and rough. Energies are electronic, with no zero-point energy unless they say so. The slab is Rh72, with its lowest 36 atoms held, in a cell of 1.07 nm² by 25 Å, with a dipole correction. Its k-mesh is 2×2 shifted for structures and 3×3 for energies, which are extrapolated from a Gaussian smearing of 0.2 eV. Each energy had a search for lower electronic states. rev-vdW-DF2's also tested for a magnet, and the other methods have spin only where it found one. Wavenumbers are with the slab held still, so by the reduced mass the stretch of a bond to one of its atoms is too low, by up to about half where that atom is much the lighter. Reactants and products are each at their lowest found, and apart, from runs that aren't among those timed here. Atoms count as bonded within 1.22 times the sum of their covalent radii plus 0.1 Å, and hollows of different stacking aren't told apart.", "search": "The learned potential PET-MAD began 18 scans and 40 guesses with the bonds half made, and refined the lowest, which it also tried at 24 other places. Another learned potential climbed from 32 copies of the lowest tops. DFT tried 1 of the lowest paths, and a lower one may exist. Moves between sites and conformers are taken to be faster than the step. One calculator jumped between all these structures, which is the likely cause of any warning on its trajectory's energy.", "known_errors": ["Against 15 barriers of small molecules on Ru, Rh, Ir and NiAl, derived from measurements (three are those of functionals that match molecular beams, one of them RPBE), the mean absolute error was 0.41 eV (46% of the mean size) in rev-vdW-DF2, 0.50 (55%) in r²SCAN+rVV10, 0.35 (39%) in optB88-vdW and 0.16 (18%) in RPBE. On average rev-vdW-DF2 put the 7 from the gas 0.56 eV (77%) too low, the 5 splittings on the surface 0.29 eV (31%) too low and the 3 recombinations 0.28 eV (22%) too high. In rev-vdW-DF2, 29 differences between them of over 0.2 eV (0.87 on average) were 58% off, and 86% had the right sign. So rev-vdW-DF2 missed our pass mark (0.2 eV and 25%, with differences under 50% off and 85% right in sign). RPBE met it. Trends between faces are barely tested. No measured case had a halogen, a precursor or a large ligand, or was on Mo or a silicide.", "A random 162 steps were searched again on PET-MAD alone, about three times as hard and from another seed. In rev-vdW-DF2 its top was over 0.1 eV lower (about 14% of a typical barrier) in 24, and that much higher in 11. Only 10 of the lower ones were converged saddles that lead to the products, and those were at most 0.5 eV lower.", "As a test of the program alone, VASP made r²SCAN+rVV10 single points on the same structures for 1099 steps of smaller fragments without spin. Its barriers differed from our DFT code's by a mean 0.004 eV (0.6% of their mean size), and by at most 0.03."], "outcome": "The top is a saddle that was converged on DFT's forces, with a negative curvature along its mode. DFT relaxations from its two sides gave the structures before and after it. Those could stop at 0.05 eV/Å, so either may be a shelf and no true minimum.", "top_above_the_reactants_eV": {"rev-vdW-DF2": 1.14, "r²SCAN+rVV10": 1.3, "optB88-vdW": 1.01, "RPBE": 1.16, "range": "0.29 eV, 25% of their mean size (0.29 eV without RPBE)"}, "reaction_energy_eV": {"rev-vdW-DF2": 0.18, "r²SCAN+rVV10": 0.19, "optB88-vdW": 0.12, "RPBE": 0.13, "range": "0.07 eV, 45% of their mean size (0.07 eV without RPBE)", "signs": "agree"}, "rates": {"about": "By transition-state theory, at kT/h over the highest in free energy of the top and the two sides, with no tunnelling, diffusion or count of equivalent paths. Where two fragments meet, a constant is per site, and is to be multiplied by both coverages. The adsorbate's atoms vibrate harmonically on a rigid slab, with imaginary modes and those under 50 cm⁻¹ raised to that, which understates the entropy of what is loosely bound.", "°C": [200, 300, 400], "forward": {"rev-vdW-DF2_zero_point_change_to_the_top_eV": -0.01, "rev-vdW-DF2_prefactor_over_the_top_at_300_°C_per_s": "5.6e+12", "log10_rate_constant_per_s": {"rev-vdW-DF2": [0.7, 2.8, 4.3], "r²SCAN+rVV10": [-1.1, 1.4, 3.1], "optB88-vdW": [2.0, 3.9, 5.3], "RPBE": [0.5, 2.7, 4.2], "range": [3.1, 2.5, 2.2], "range_without_RPBE": [3.1, 2.5, 2.2]}}, "backward": {"rev-vdW-DF2_zero_point_change_to_the_top_eV": -0.01, "rev-vdW-DF2_prefactor_over_the_top_at_300_°C_per_s": "5.7e+12", "log10_rate_constant_per_s": {"rev-vdW-DF2": [2.6, 4.4, 5.6], "r²SCAN+rVV10": [0.9, 3.0, 4.5], "optB88-vdW": [3.3, 5.0, 6.2], "RPBE": [1.9, 3.8, 5.2], "range": [2.4, 2.0, 1.7], "range_without_RPBE": [2.4, 2.0, 1.7]}}}, "in_rev-vdW-DF2": {"apart": {"SiHF*": "Si to 4 Rh; H to 3 Rh", "F*": "F to 2 Rh", "SiH*": "Si to 5 Rh"}, "along_the_path": {"before": {"eV_against_the_top_on_the_structures_mesh": -0.8, "parting_F1–Si2_Å": 1.65, "bonded": "Si to 4 Rh"}, "top": {"eV_against_the_top_on_the_structures_mesh": 0.0, "parting_F1–Si2_Å": 2.35, "bonded": "F to 2 Rh; Si to 3 Rh"}, "after": {"eV_against_the_top_on_the_structures_mesh": -0.2, "parting_F1–Si2_Å": 3.42, "bonded": "F to 2 Rh; Si to 3 Rh"}}, "at_the_top": {"bonds_to_the_slab_Å": {"F1–Rh(s)": [2.21, 2.23], "Si2–Rh(s)": [2.29, 2.31, 2.47]}, "own_bonds_Å": {"Si2–H3": 1.49}, "bader_charge_e": 0.29, "bader_charges_e": {"F1": -0.68, "Si2": 1.55, "H3": -0.58}, "work_function_eV": {"clean": 5.15, "with_it": 5.24}, "d_band_centre_of_the_bonded_atoms_when_clean_eV": -1.76, "largest_move_of_a_slab_atom_Å": 0.11, "wavenumbers_cm-1": "201i 123 141 215 284 368 442 637 2122", "structure_Å": "F1 0.00 0.00 1.39; Si2 2.11 0.77 0.71; H3 2.31 0.43 2.15; Rh(s) -1.77 0.07 0.04; Rh(s) 0.34 -1.72 0.04; Rh(s) 1.71 0.01 -1.41; Rh(s) 2.05 2.65 -0.63; Rh(s) 4.18 0.89 -0.63"}}, "run_times": ["a search for a fragment's poses with the learned potential PET-MAD (75 atoms): 160 s on 16 vCPUs (AMD EPYC).", "a search for a step's saddles with the learned potential PET-MAD (75 atoms): 1,144 s on 16 vCPUs (AMD EPYC).", "rev-vdW-DF2 search for a saddle and its ends in our DFT code, with the learned potential PET-MAD choosing the steps (75 atoms): 396 s on 16 vCPUs (AMD EPYC).", "rev-vdW-DF2 relaxation of a slab in our DFT code (72 atoms): 34 s on 16 vCPUs (AMD EPYC).", "rev-vdW-DF2 single point on a slab in our DFT code, with a search for lower electronic states, 3 runs (72 to 75 atoms): 25 to 388 s each on 16 vCPUs (AMD EPYC).", "r²SCAN+rVV10 single point on a slab in our DFT code, with a search for lower electronic states, 2 runs (72 to 75 atoms): 122 to 581 s each on 16 vCPUs (AMD EPYC, Intel Xeon).", "optB88-vdW single point on a slab in our DFT code, with a search for lower electronic states, 2 runs (72 to 75 atoms): 38 to 49 s each on 16 vCPUs (AMD EPYC).", "RPBE single point on a slab in our DFT code, with a search for lower electronic states, 2 runs (72 to 75 atoms): 29 to 135 s each on 16 vCPUs (AMD EPYC, Intel Xeon).", "searches for saddles and their ends with a learned potential, and not DFT (75 atoms): 20 s on one shared H100.", "rev-vdW-DF2 force constants of an adsorbate by finite differences in our DFT code (75 atoms): 294 s on 16 vCPUs (AMD EPYC)."]}